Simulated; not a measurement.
{"formula": "Ag6MoF12", "space_group": "R-3", "property": "orbital make-up of the electronic states", "method": {"name": "r²SCAN, with Löwdin's projections of the states", "program": "our DFT code", "known_error": "In our tests on 61 crystals, our DFT code and VASP agreed within 0.05 eV on a centre and 1 point on a share nine times in ten, but another choice of orbitals often changes a share by 10 to 60% of itself, and typically moves a centre by 0.1 eV, or by 0.3 for an early metal's d and 0.7 for a metal's p."}, "notes": ["Our DFT code projects the states on free atoms' orbitals, made orthogonal by Löwdin's method, and our own script averages over energy, so counts and shares are approximate.", "A shell's centre is the mean energy of the middle 80% of its filled states, over all its element's atoms, and its marks are the means around their 10% and 90% points. Its count includes its share of the bonds, so a formally empty shell has one too.", "What a shell has below the lowest energy that is counted, as in the 2s bands of N, O and F, is left out, so its count can be short.", "Energies are from the Fermi level, and states are counted down to −12 eV. A shell may have gaps between its marks, so its centre is a mean and needn't be a level. Weight in a distant band can pull a mark far out, and the centre too.", "Densities of states are of both spins, and are converged to about 5%, except beside narrow peaks and in dips. Those at the Fermi level are averaged over about 0.1 eV, so beside a steep edge they take in its tail.", "The rest of the states lies in shells that aren't named, such as most elements' outer s, or in no orbital, as between the atoms. Most metals' empty p shells aren't projected on, so their neighbours' counts and shares take in part of that weight.", "The remaining notes are on the crystal's structure and ground state.", "Without a U, r²SCAN can turn an insulating oxide or halide with moments into a metal.", "r²SCAN can give a metal moments that are too large, or that the real one lacks, and can choose the wrong order."], "caution": "The crystal's structure or ground state is in some doubt; see the notes after the results.", "structure": {"cell": {"a": 10.235, "c": 9.829}, "sites": [["Ag", "18f", 0.0296, 0.242, 0.6408], ["Mo", "3a", 0, 0, 0], ["F", "18f", 0.0133, 0.2265, 0.3911], ["F", "18f", 0.0536, 0.1744, 0.8942]], "relaxed_in": "r²SCAN", "starting_structure": "a calculated one from the Alexandria database"}, "values": {"filled_shells": {"Ag 4d": {"electrons_per_atom": 9.8, "centre_eV": -1.49, "lower_mark_eV": -3.5, "upper_mark_eV": -0.6}, "Mo 4d": {"electrons_per_atom": 3.2, "centre_eV": -5.95, "lower_mark_eV": -7.9, "upper_mark_eV": -0.2}, "F 2p": {"electrons_per_atom": 5.6, "centre_eV": -4.85, "lower_mark_eV": -6.8, "upper_mark_eV": -2.4}}, "states_at_the_fermi_level_per_eV_per_atom": 0.39, "mean_states_per_eV_per_atom_in_ranges_from_the_fermi_level": {"−1.5 to 0 eV": 1.23, "−0.3 to 0 eV": 0.67, "0 to 0.3 eV": 0.18, "0 to 1.5 eV": 0.18}, "shares_at_the_fermi_level_percent": {"Ag 4d": 45, "F 2p": 28, "Mo 4d": 22, "the rest": 5}, "states_at_the_fermi_level_per_eV_per_atom_of_its_element": {"Ag 4d": 0.55, "Mo 4d": 1.63, "F 2p": 0.17}}, "ground_state": {"method": "r²SCAN", "program": "our DFT code", "energy_above_hull_meV_per_atom": 61, "magnetic_order": "ferrimagnetic", "kind_of_order_is_decided_in_this_method": false}, "notes_on_the_results": {"notes": ["Within 1.5 eV of the Fermi level the density of states, per eV and atom and averaged over about 0.1 eV, is highest (3.84) at the lower end of that range. Unaveraged, it is under 0.002, as in a gap or a very light band, from about +1.09 to +1.64 eV.", "The remaining notes are on the crystal's structure and ground state.", "The magnetic order is undecided, since the lowest states are too close to rank with confidence."]}, "run_times": {"this_property": ["Our DFT code, r²SCAN single point with density of states (19 atoms, 6×6×6 k-mesh, 10×10×10 k-mesh for the density of states, spin-polarised): 1.8 min on 16 vCPUs (AMD EPYC)."]}}